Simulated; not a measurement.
{"formula": "MnB2", "space_group": "P6/mmm", "property": "a calculation that gave no result", "of": {"calculation": "a search for hops in a learned potential", "settings": {"ion": "B", "by": "interstitial"}}, "method": {"name": "a search for hops in a learned potential, for the crystal as relaxed in r²SCAN", "program": "UPET 0.3.1, and the DFT code"}, "notes": ["The remaining notes are on the crystal's structure and ground state.", "r²SCAN can give a metal moments that are too large, or that the real one lacks, and can choose the wrong order."], "structure": {"cell": {"a": 3.005, "c": 3.02}, "sites": [["Mn", "1a", 0, 0, 0], ["B", "2d", "1/3", "2/3", 0.5]], "relaxed_in": "r²SCAN", "starting_structure": "a measured one from the Crystallography Open Database"}, "ground_state": {"method": "r²SCAN", "program": "dft", "energy_above_hull_meV_per_atom": 3, "magnetic_order": "antiferromagnetic"}, "notes_on_the_results": {"notes": ["No barrier is given for interstitial B, since the search in the learned potential failed to reach the saddle of a hop that may decide the barrier. So DFT had no sound path to calculate. The search ran in the learned potential PET-OMat, in a supercell of 72 atoms that repeats every 8.5 Å, with the crystal's lattice held. The interstitial and its saddles were then relaxed again in a cell of 288 atoms (13.4 Å), whose energies are given. The interstitial can rest in several forms. Form A is at (0.00, 0.00, 0.50), with 6 B at 1.74 Å and 2 Mn at 2.01 Å. Form B, which is 0.13 eV higher, is at (0.33, 0.67, 0.16), with 5 B at 1.63 to 1.90 Å and 3 Mn at 2.09 Å. Energies are counted from the interstitial's lowest form. The interstitial's lowest hops are one from form B to form B, in which 2 atoms move together, by 1.02 and 1.02 Å, with its saddle at 0.14 eV; one from form A to form B, in which 2 atoms move, but not in step, by 1.73 and 1.02 Å, at 1.26 eV. Of 14 candidate hops, 3 were followed to a saddle, and 1 of those proved to be several hops in a row. As the potential relaxes them, without DFT, the hops that it followed to a saddle cross the crystal in the ab plane at 1.26 eV, which is at best an upper limit. That figure doesn't count as a value. Halfway along, and roughly relaxed by the potential in the smaller cell, one hop whose saddle wasn't reached lies at 0.35 eV. The search broke down there, so that is no result. Its band had its highest image at 33.78 eV when given up, which is no result either. Every barrier, place, length and energy here, but the perfect crystal's, comes from structures that the learned potential relaxed and DFT didn't. Fixed settings of the search for hops, unless a run says otherwise: BFGS relaxes the defect's forms to 0.015 eV/Å or for 150 steps, whichever comes first. Each hop is first relaxed halfway along, in up to 5 of the roomiest ways past the atoms in between. Only hops that may bear on a barrier, and a few more, get a band, by one of those ways. Another way gets one only if its middle lies below that band's top, so a lower way can be missed. A band starts with 5 to 9 images between its ends, and has springs of 1 eV/Å² and the improved tangent. FIRE moves it to 0.3 eV/Å or for 25 steps, and then, with its top image climbing and looser limits for the others, to 0.04 eV/Å or for 80 steps. A band that passes a resting place is split there. A top image that hasn't settled is then moved on its own, by BFGS. A hop is given up if its ends relax to other places, if over 0.12 eV/Å is left on its top image, or if an atom jumps over 2.2 Å between images. In a larger cell BFGS relaxes each form and saddle to 0.01 eV/Å or for 110 steps, with a saddle kept from moving along its band. Any band still running 120 minutes into the search is stopped, and so is any relaxation at 180 minutes. Within one search, any second potential only recalculates the energies, with no atom moved, and its figures aren't given here."]}, "run_times": {"this_calculation": ["The learned potential PET-OMat, relaxations and nudged elastic bands for an interstitial's hops, then single points of the smaller cell in MACE-MPA-0 (73 atoms, at least 3 paths, minima and saddles relaxed again with 289 atoms): 36 min on 16 vCPUs (AMD EPYC)."]}}